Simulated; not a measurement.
{"formula": "C2H7BF4N4O", "space_group": "P2_1/c", "property": "band gap", "method": {"name": "HSE06, without phonons or spin–orbit coupling, but for the values that name the coupling", "program": "dft", "known_error": "In our tests on crystals of molecules or rare-gas atoms, HSE06's gap was 2 to 4.6 eV narrower than our G₀W₀'s and 3.8 narrower than one measured band gap, though 0.3 above one edge of absorption."}, "notes": ["HSE06's band edges were sought on its k-mesh, at points where the ground state's bands lie at or near their edges, and where its own levels pointed to a narrower gap. So a place that symmetry doesn't fix is usually taken from those bands, and is only rough.", "Coordinates of k are in the reciprocal axes of the conventional cell."], "values": {"band_gap_eV": 6.61, "gap_type": "indirect, but nearly direct", "valence_top_at": "zone-boundary point k = (0.5, 0.5, −0.5)", "conduction_bottom_at": "zone-boundary point k = (0.5, 0, 0)", "least_direct_gap_eV": 6.64, "least_direct_gap_at": "near k = (0.13, 0, 0.23)", "band_gap_with_spin_orbit_eV": 6.61}, "structure": {"cell": {"a": 7.792, "b": 9.296, "c": 9.455, "beta": 106.1}, "sites": [["C", "4e", 0.1279, 0.2128, 0.4887], ["C", "4e", 0.1326, 0.6059, 0.1865], ["H", "4e", 0.0887, 0.1783, 0.2649], ["H", "4e", 0.1259, 0.5627, 0.3963], ["H", "4e", 0.1743, 0.6471, -0.0097], ["H", "4e", 0.322, 0.516, 0.355], ["H", "4e", 0.358, 0.5768, 0.1243], ["H", "4e", 0.3553, 0.2267, 0.4206], ["H", "4e", 0.3715, 0.2148, 0.0979], ["B", "4e", 0.3377, 0.5542, 0.7153], ["O", "4e", 0.0589, 0.2211, 0.5914], ["N", "4e", 0.0366, 0.1588, 0.3512], ["N", "4e", 0.1973, 0.5575, 0.3221], ["N", "4e", 0.2263, 0.6002, 0.0897], ["N", "4e", 0.2949, 0.2461, 0.9983], ["F", "4e", 0.1638, 0.5445, 0.6246], ["F", "4e", 0.3479, 0.647, 0.8319], ["F", "4e", 0.3949, 0.0858, 0.2731], ["F", "4e", 0.4548, 0.5976, 0.6342]], "relaxed_in": "r²SCAN+rVV10", "starting_structure": "a measured one from the Crystallography Open Database"}, "ground_state": {"method": "r²SCAN+rVV10", "program": "dft", "energy_above_hull_meV_per_atom": 19, "band_gap_eV": 5.52, "magnetic_order": "none"}, "notes_on_the_results": {"notes": ["Spin–orbit coupling doesn't change the gap in r²SCAN on this structure, and so is taken not to change HSE06's."]}, "run_times": {"this_property": ["HSE06 single point with band energies (76 atoms, 12 k-points, bands at 8 k-points): 39 s on 32 vCPUs (Intel Xeon).", "r²SCAN single point, 2 runs (76 atoms): 42 s (16 k-points) and 65 s (60 k-points) on 4 vCPUs (Intel Xeon 6975P-C).", "r²SCAN single point with band energies (76 atoms, 16 k-points, bands at 69 k-points): 3 s on one H100 GPU.", "r²SCAN single point with band energies (76 atoms, 16 k-points, bands at 72 k-points): 66 s on 16 vCPUs (Intel Xeon).", "r²SCAN+SOC single point with band energies (76 atoms, 16 k-points, with a search for the band edges over many further k-points): 34 s on 16 vCPUs (Intel Xeon).", "Together these used 55 vCPU-minutes and 3 s of an H100.", "Of these, the runs added for a study of the band edges with spin–orbit coupling (methods run: r²SCAN, r²SCAN+SOC) used 34 vCPU-minutes and 3 s of an H100.", "A calculation may also rest on runs that weren't added for it."]}}